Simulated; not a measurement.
{"formula": "FeNi2ZnN", "space_group": "P4/mmm", "property": "relaxed structure and formation energy", "method": {"name": "r²SCAN", "program": "dft", "known_error": "On magnetic metals in our tests, it missed measured formation enthalpies by 0.08 eV per atom and volumes by 2% on average. Its competing phases and elements may have used any of our builds. Put on one zero, their energies agreed within 0.13 meV per atom in nine of ten, but about one magnetic run in fifty ended in another state."}, "notes": ["A learned potential took the relaxation's first steps, and DFT finished it. No distortion of lower symmetry was looked for, except any that an order of spins or orbitals brings, so the crystal may be unstable against one.", "The hull is built from a list of measured and predicted phases of these elements, in the same method. Most of those were relaxed by a learned potential and then loosely by DFT, which in a few left the potential's cell as it was.", "In our tests the cohesive energies of 22 transition metals missed by 0.4 eV per atom on average, and a compound carries its elements' errors in proportion.", "The states at the Fermi level are averaged over about 0.1 eV.", "Our list of phases has no other structure of this formula, so none was compared.", "r²SCAN can give a metal moments that are too large, or that the real one lacks, and can choose the wrong order."], "structure": {"cell": {"a": 3.76, "c": 3.751}, "sites": [["Fe", "1a", 0, 0, 0], ["Ni", "2e", 0, 0.5, 0.5], ["Zn", "1c", 0.5, 0.5, 0], ["N", "1b", 0, 0, 0.5]], "relaxed_in": "r²SCAN", "before_relaxation": {"source": "a calculated one from the Alexandria database", "space_group": "P4/mmm", "cell": {"a": 3.785, "c": 3.754}, "sites": [["Fe", "1a", 0, 0, 0], ["Ni", "2e", 0, 0.5, 0.5], ["Zn", "1c", 0.5, 0.5, 0], ["N", "1b", 0, 0, 0.5]]}}, "values": {"formation_energy_eV_per_atom": -0.164, "energy_above_hull_meV_per_atom": 21, "cohesive_energy_eV_per_atom": 4.21, "band_gap_eV": 0.0, "states_at_fermi_level_per_eV_per_atom": 0.37, "unenhanced_sommerfeld_coefficient_mJ_per_K2_per_mol_of_atoms": 0.87, "density_g_per_cm3": 7.91, "volume_Å3_per_atom": 10.61, "magnetic_order": "antiferromagnetic", "kind_of_order_is_decided_in_this_method": true, "net_moment_μB_per_formula_unit": 0.0, "dimensions_of_bonding": 3, "is_polar": false, "nearest_neighbours_Å": {"Fe–N": 1.88, "Ni–N": 1.88, "Ni–Zn": 2.66}, "neighbours": {"Fe": "2 N at 1.88 Å (180° apart), 8 Ni at 2.66 Å and 4 Zn at 2.66 Å", "Ni": "2 N at 1.88 Å (180° apart), 4 Fe at 2.66 Å, 4 Zn at 2.66 Å and 4 Ni at 2.66 Å", "Zn": "8 Ni at 2.66 Å and 4 Fe at 2.66 Å [cuboctahedron]", "N": "2 Fe at 1.88 Å and 4 Ni at 1.88 Å [NFe₂Ni₄ octahedron]"}, "shortest_distances_of_other_pairs_Å": {"Fe–Fe": 3.75, "Zn–Zn": 3.75}, "lowest_mixture_of_other_formulas": [{"formula": "FeN", "space_group": "F-43m", "share_of_atoms": 0.343, "formation_energy_eV_per_atom": -0.15, "structure_is_from": "the Materials Project"}, {"formula": "NiZn", "space_group": "P4/mmm", "share_of_atoms": 0.286, "formation_energy_eV_per_atom": -0.254, "structure_is_from": "the Materials Project"}, {"formula": "Ni6Zn2N", "space_group": "Fm-3m", "share_of_atoms": 0.257, "formation_energy_eV_per_atom": -0.179, "structure_is_from": "Alexandria"}, {"formula": "FeNi3", "space_group": "Pm-3m", "share_of_atoms": 0.114, "formation_energy_eV_per_atom": -0.13, "structure_is_from": "the Materials Project"}], "energy_above_that_mixture_meV_per_atom": 21}, "notes_on_the_results": {"notes": ["The formation energy is relative to ferromagnetic bcc Fe, ferromagnetic fcc Ni, hcp Zn and N₂ molecules."]}, "run_times": {"relaxation_and_ground_state": ["The learned potential PET-OMat, first guess at the structure, which DFT may not use (5 atoms): 7 s on 4 vCPUs (Intel Xeon).", "r²SCAN single point, 3 runs (spin-polarised): from 12 s (5 atoms, 180 k-points) to 34 s (10 atoms, 432 k-points, light settings) on 4 vCPUs (AMD EPYC), summing to 67 s.", "r²SCAN relaxation (5 atoms, 686 k-points, spin-polarised, 8 steps): 22 s on 4 vCPUs (AMD EPYC).", "r²SCAN relaxation, 2 runs (10 atoms, spin-polarised, 5 steps): 13 s (384 k-points) and 14 s (392 k-points) on 16 vCPUs (AMD EPYC).", "r²SCAN single point, 13 runs: from 6 s (5 atoms, 864 k-points, light settings) to 28 s (10 atoms, 800 k-points, spin-polarised) on 4 vCPUs (AMD EPYC), summing to 3.9 min.", "r²SCAN single point with band energies (10 atoms, 800 k-points, bands at 205 k-points, spin-polarised): 20 s on 16 vCPUs (AMD EPYC).", "Together these used 34 vCPU-minutes."]}}